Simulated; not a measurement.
{"property": "hyperfine couplings of a paramagnetic defect, as ESR and ENDOR would see them", "host": "rock-salt MgO", "formula": "MgO", "defect": "N on a site of O next to a vacancy of O", "symbol": "N_O–v_O", "charge": 0, "spin_S": "1/2", "method": "Every coupling is calculated by DFT, and not measured, in the plane-wave PAW program VASP 6.6.1 (a patched build), with the tensors as in Szász, Hornos, Marsman and Gali (Phys. Rev. B 88, 075202). Each is under its method's name: the screened hybrid HSE06; DD-PBE0, an unscreened hybrid with a share of 1/ε∞ = 0.333 of exact exchange (with ε∞ from r²SCAN in our DFT code); the meta-GGA r²SCAN; or the GGA PBEsol. With less exact exchange a trapped carrier tends to spread further. The cell has 160 sites, on r²SCAN's lattice from our DFT code, with the Γ point alone, a cutoff of 405 eV and the PAW files Mg_pv, N and O. The starting structure and the spin came from an earlier search over sites, shapes and spins, in r²SCAN and HSE06 in our DFT code. HSE06 relaxed it at that spin, aiming at forces under 0.05 eV/Å. Each method was then made self-consistent at that one structure and spin, from HSE06's orbitals. The contact term includes VASP's perturbative term for the core's polarisation at N and O, which VASP finds with a GGA's potential in every method. It leaves out the frozen core's polarisation at Mg. The calculation is scalar-relativistic, with no spin–orbit coupling, and so has no g shift and no orbital term. It has no vibrations either. Nuclear spins, moments and abundances are from EasySpin's table, after Stone (IAEA INDC(NDS)-0658 and 0650).", "lab_check": "For nuclei other than transition-metal guests' own, the method passed its check against 73 measured couplings of 45 centres: HSE06's median error in a coupling's size was 7%, with 65 within 30%. DD-PBE0's was 7%, r²SCAN's 10% and PBEsol's 19%. HSE06's median error in 16 measured quadrupole couplings' sizes was 8%, and 58 of 71 centres had the point group of their source's model. Signs weren't checked, and many of the measured values were read from abstracts or from others' tables. Another 8 measured centres have no finished calculation.", "known_error": "In tests in HSE06 on a few centres, the largest coupling of the atom with the most spin changed by up to 7% in a cell twice as large (5 centres, in SiC, AlN, Si₃N₄ and HfO₂), by up to 3% with a higher cutoff and finer grids (9 centres), and by under 1% when relaxed further (10). In the first two of those tests, weaker couplings changed by up to 11% and 6%. All of those were at the Γ point. For five more centres in smaller cells of InGaZnO₄, In₂O₃ and ZnO, three of them at a mean-value point, the higher cutoff and finer grids changed none by over 4%. In narrower gaps the spin reaches further, and the errors are larger: for Se⁺ in Si, in PBEsol, 512 sites on a mesh changed the nearest Si's coupling by about 20%, and a weaker one by over a factor of two. Each PAW file was tested on a few small radicals or free ions, against all-electron X2C in PySCF in the same functional, with the coupling's operator by our own code. Each isotope below has VASP's error in a for the worst test with s-like spin, and for the worst with pure p or d spin, whose a comes from polarisation alone, where there was such a test. Those errors are percentages of the all-electron HSE06 value, and a positive one lies on the side away from zero. With p or d spin, much of r²SCAN's and PBEsol's difference from HSE06 in a is this error in the core's treatment, so b and the atoms' spins compare the functionals more fairly. The field gradients weren't tested in that way. Quadrupole couplings of B, Zn, Ga, Ge and In may be somewhat off. Searching 61 defects again, with three times the random moves, found a lower state at 7 of their 183 stable charges (4%).", "definitions": "Couplings are for H = S·A·I, with the state's whole spin S, and include the sign of the isotope's magnetic moment. The isotropic part a is the contact term. The axial part b is half of the dipolar principal value of largest size, so an axial tensor has a + 2b along its axis and a − b across it. At g = 2, 28.0 MHz splits a line by 1 mT. Vzz is the electric field gradient's principal value of largest size, and η is |Vxx − Vyy|/|Vzz|. In the methods other than HSE06, b and Vzz are from the principal values whose axes lie nearest to HSE06's. An atom's spin is the net spin, in electrons, of all the space that is nearer to it than to any other atom, so a vacancy's is shared among its neighbours. The parts by angular momentum are those within its PAW sphere, which misses much of a diffuse orbital and can take in some of a neighbour's. Places are in Å from the defect's middle. They and the axes are in the Cartesian frame of the primitive cell below. A small v is a vacancy.", "structure_in_HSE06": {"in_words": "One N lies on a 6-fold site of O, with 6 Mg at 2.04 to 2.09 Å. A 6-fold site of O is empty, 2.93 Å from the N.", "atoms_as_element_x_y_z_spin": ["N 0.00 -1.04 1.04 0.05", "Mg 0.00 -1.18 -1.00 0.10", "Mg 0.00 1.00 1.17 0.10", "Mg -2.06 -1.06 1.06 0.00", "Mg 2.06 -1.06 1.06 0.00", "Mg 0.00 -3.13 1.07 0.00", "Mg 0.00 -1.07 3.13 0.00", "Mg 0.00 1.03 -3.23 0.14", "Mg 0.00 3.23 -1.03 0.14", "Mg -2.20 1.02 -1.03 0.13", "Mg 2.21 1.02 -1.02 0.13"]}, "spin_on_all_atoms_by_element": {"HSE06": {"Mg": 0.74, "N": 0.05, "O": 0.2}, "DD-PBE0": {"Mg": 0.75, "N": 0.05, "O": 0.2}, "r²SCAN": {"Mg": 0.72, "N": 0.06, "O": 0.21}, "PBEsol": {"Mg": 0.72, "N": 0.06, "O": 0.22}}, "isotopes": {"¹⁴N": {"I": "1", "γ/2π_MHz/T": 3.078, "Q_barn": 0.02044, "natural_abundance_percent": 99.632, "tests_on_radicals": {"with s-like spin": {"all_electron_a_in_HSE06_MHz": 127, "VASP's_error_percent": {"HSE06": 2, "r²SCAN": 13, "PBEsol": 5}}, "with pure p spin": {"all_electron_a_in_HSE06_MHz": 26.2, "VASP's_error_percent": {"HSE06": 6, "r²SCAN": 67, "PBEsol": 22}}, "VASP's_error_in_b_in_HSE06_percent": 3}}, "¹⁷O": {"I": "5/2", "γ/2π_MHz/T": -5.774, "Q_barn": -0.0256, "natural_abundance_percent": 0.038, "tests_on_radicals": {"with s-like spin": {"all_electron_a_in_HSE06_MHz": -275, "VASP's_error_percent": {"HSE06": 3, "r²SCAN": 15, "PBEsol": 6}}, "with pure p spin": {"all_electron_a_in_HSE06_MHz": -58.8, "VASP's_error_percent": {"HSE06": 5, "r²SCAN": 69, "PBEsol": 19}}, "VASP's_error_in_b_in_HSE06_percent": 2}}, "²⁵Mg": {"I": "5/2", "γ/2π_MHz/T": -2.608, "Q_barn": 0.199, "natural_abundance_percent": 10.0, "tests_on_radicals": {"with s-like spin": {"all_electron_a_in_HSE06_MHz": -177, "VASP's_error_percent": {"HSE06": 0, "r²SCAN": -6, "PBEsol": 0}}, "VASP's_error_in_b_in_HSE06_percent": 1}}}, "about_the_shells": "No symmetry was imposed on the runs. The approximate point group has those of the crystal's operations that keep the nearby atoms within 0.07 Å (0.2 Å in a flexible network, if its bonds match), and the main spins and their couplings within 15%, in HSE06 or on a mesh if one was run. Spins and tensors are averaged over it, since the supercell and its k-point often have less symmetry than the defect. Where they split like nuclei by more than that, the group found is too low. A shell is the nuclei of one element that lie about as far from the defect's middle and whose principal values match within about 5% of the largest, by symmetry or by chance. Its values are their mean, and its place, neighbours and axis are those of one of them. Only the defect's own atoms, those with the most spin and the most strongly coupled are given, and none that lies nearly as close to the defect's image in the next cell. The values are for one frozen structure, whose spin can be gathered on fewer atoms than ESR finds. A real centre that hops or tunnels between like distortions shows their average, and one on another of the host's sites may differ.", "approximate_point_group": "C2v", "shells": [{"nucleus": "¹⁴N", "count": 1, "role": "the defect's own", "place_Å": "0.00 -1.04 1.04", "from_the_nearest_atom_with_the_most_spin_Å": 4.74, "neighbours": "6 Mg at 2.04 to 2.09 Å", "spin_on_each_atom": {"HSE06": 0.053, "DD-PBE0": 0.052, "r²SCAN": 0.061, "PBEsol": 0.058}, "spin_in_its_sphere_in_HSE06": {"s": 0.003, "p": 0.037}, "isotropic_a_MHz": {"HSE06": 8.09, "DD-PBE0": 8.48, "r²SCAN": 9.52, "PBEsol": 7.21}, "core's_part_of_a_in_HSE06_MHz": -2.61, "axial_b_MHz": {"HSE06": 2.77, "DD-PBE0": 2.75, "r²SCAN": 3.22, "PBEsol": 2.89}, "principal_values_in_HSE06_MHz": [13.6, 5.33, 5.31], "axis_of_b_in_HSE06": "0.00 -0.71 0.71", "quadrupole_coupling_eQVzz/h_MHz": {"HSE06": 0.85, "DD-PBE0": 0.84, "r²SCAN": 0.93, "PBEsol": 0.89}, "η_in_HSE06": 0.23}, {"nucleus": "¹⁷O", "count": 1, "place_Å": "0.00 3.12 -3.12", "from_the_nearest_atom_with_the_most_spin_Å": 2.09, "neighbours": "6 Mg at 2.09 to 2.14 Å", "spin_on_each_atom": {"HSE06": 0.021, "DD-PBE0": 0.021, "r²SCAN": 0.023, "PBEsol": 0.022}, "spin_in_its_sphere_in_HSE06": {"s": 0.002, "p": 0.015}, "isotropic_a_MHz": {"HSE06": -17.3, "DD-PBE0": -17.4, "r²SCAN": -18.4, "PBEsol": -17.7}, "core's_part_of_a_in_HSE06_MHz": 2.29, "axial_b_MHz": {"HSE06": -3.23, "DD-PBE0": -3.26, "r²SCAN": -3.58, "PBEsol": -3.07}, "principal_values_in_HSE06_MHz": [-23.8, -14.1, -14.1], "axis_of_b_in_HSE06": "0.00 -0.71 0.71", "quadrupole_coupling_eQVzz/h_MHz": {"HSE06": -0.5, "DD-PBE0": -0.5, "r²SCAN": -0.53, "PBEsol": -0.51}, "η_in_HSE06": 0.83}, {"nucleus": "¹⁷O", "count": 4, "place_Å": "2.08 3.12 -1.04", "from_the_nearest_atom_with_the_most_spin_Å": 2.09, "neighbours": "6 Mg at 2.09 to 2.13 Å", "spin_on_each_atom": {"HSE06": 0.02, "DD-PBE0": 0.02, "r²SCAN": 0.021, "PBEsol": 0.021}, "spin_in_its_sphere_in_HSE06": {"s": 0.002, "p": 0.014}, "isotropic_a_MHz": {"HSE06": -16.2, "DD-PBE0": -16.3, "r²SCAN": -17.1, "PBEsol": -16.6}, "core's_part_of_a_in_HSE06_MHz": 2.14, "axial_b_MHz": {"HSE06": -3.03, "DD-PBE0": -3.06, "r²SCAN": -3.36, "PBEsol": -2.88}, "principal_values_in_HSE06_MHz": [-22.3, -13.2, -13.2], "axis_of_b_in_HSE06": "0.71 0.70 0.02", "quadrupole_coupling_eQVzz/h_MHz": {"HSE06": -0.54, "DD-PBE0": -0.54, "r²SCAN": -0.57, "PBEsol": -0.54}, "η_in_HSE06": 0.87}, {"nucleus": "¹⁷O", "count": 2, "place_Å": "0.00 -1.05 -3.12", "from_the_nearest_atom_with_the_most_spin_Å": 2.08, "neighbours": "6 Mg at 2.08 to 2.14 Å", "spin_on_each_atom": {"HSE06": 0.018, "DD-PBE0": 0.018, "r²SCAN": 0.02, "PBEsol": 0.019}, "spin_in_its_sphere_in_HSE06": {"s": 0.002, "p": 0.013}, "isotropic_a_MHz": {"HSE06": -14.6, "DD-PBE0": -14.7, "r²SCAN": -15.4, "PBEsol": -15.0}, "core's_part_of_a_in_HSE06_MHz": 1.97, "axial_b_MHz": {"HSE06": -2.79, "DD-PBE0": -2.83, "r²SCAN": -3.12, "PBEsol": -2.64}, "principal_values_in_HSE06_MHz": [-20.2, -11.9, -11.8], "axis_of_b_in_HSE06": "0.00 0.72 0.69", "quadrupole_coupling_eQVzz/h_MHz": {"HSE06": -0.56, "DD-PBE0": -0.56, "r²SCAN": -0.6, "PBEsol": -0.56}, "η_in_HSE06": 0.72}, {"nucleus": "²⁵Mg", "count": 2, "role": "the one with the most spin in HSE06", "place_Å": "0.00 3.23 -1.03", "neighbours": "5 O at 2.02 to 2.09 Å", "spin_on_each_atom": {"HSE06": 0.14, "DD-PBE0": 0.141, "r²SCAN": 0.137, "PBEsol": 0.133}, "spin_in_its_sphere_in_HSE06": {"s": 0.006, "p": 0.008, "d": 0.003}, "isotropic_a_MHz": {"HSE06": -13.8, "DD-PBE0": -13.6, "r²SCAN": -13.2, "PBEsol": -15.3}, "axial_b_MHz": {"HSE06": -1.58, "DD-PBE0": -1.59, "r²SCAN": -1.66, "PBEsol": -1.46}, "principal_values_in_HSE06_MHz": [-16.9, -12.2, -12.2], "axis_of_b_in_HSE06": "0.00 1.00 0.02", "quadrupole_coupling_eQVzz/h_MHz": {"HSE06": 5.67, "DD-PBE0": 5.67, "r²SCAN": 5.24, "PBEsol": 5.4}, "η_in_HSE06": 0.06}, {"nucleus": "²⁵Mg", "count": 2, "place_Å": "-2.20 1.02 -1.03", "from_the_nearest_atom_with_the_most_spin_Å": 3.12, "neighbours": "5 O at 2.02 to 2.10 Å", "spin_on_each_atom": {"HSE06": 0.125, "DD-PBE0": 0.126, "r²SCAN": 0.122, "PBEsol": 0.119}, "spin_in_its_sphere_in_HSE06": {"s": 0.005, "p": 0.007, "d": 0.003}, "isotropic_a_MHz": {"HSE06": -12.2, "DD-PBE0": -12.0, "r²SCAN": -11.7, "PBEsol": -13.6}, "axial_b_MHz": {"HSE06": -1.41, "DD-PBE0": -1.42, "r²SCAN": -1.47, "PBEsol": -1.31}, "principal_values_in_HSE06_MHz": [-15.1, -10.8, -10.8], "axis_of_b_in_HSE06": "1.00 0.02 -0.02", "quadrupole_coupling_eQVzz/h_MHz": {"HSE06": 6.17, "DD-PBE0": 6.18, "r²SCAN": 5.77, "PBEsol": 5.8}, "η_in_HSE06": 0.15}, {"nucleus": "¹⁷O", "count": 4, "place_Å": "2.13 1.07 1.05", "from_the_nearest_atom_with_the_most_spin_Å": 3.68, "neighbours": "6 Mg at 2.06 to 2.14 Å", "spin_on_each_atom": {"HSE06": 0.012, "DD-PBE0": 0.012, "r²SCAN": 0.013, "PBEsol": 0.013}, "spin_in_its_sphere_in_HSE06": {"s": 0.001, "p": 0.009}, "isotropic_a_MHz": {"HSE06": -8.02, "DD-PBE0": -8.11, "r²SCAN": -8.1, "PBEsol": -8.1}, "core's_part_of_a_in_HSE06_MHz": 1.37, "axial_b_MHz": {"HSE06": -2.0, "DD-PBE0": -2.02, "r²SCAN": -2.2, "PBEsol": -1.86}, "principal_values_in_HSE06_MHz": [-12.0, -6.02, -6.01], "axis_of_b_in_HSE06": "0.65 -0.09 0.75", "quadrupole_coupling_eQVzz/h_MHz": {"HSE06": 0.71, "DD-PBE0": 0.71, "r²SCAN": 0.72, "PBEsol": 0.69}, "η_in_HSE06": 0.73}, {"nucleus": "²⁵Mg", "count": 2, "place_Å": "0.00 -1.18 -1.00", "from_the_nearest_atom_with_the_most_spin_Å": 3.14, "neighbours": "1 N at 2.04 Å and 4 O at 2.04 to 2.13 Å", "spin_on_each_atom": {"HSE06": 0.095, "DD-PBE0": 0.096, "r²SCAN": 0.09, "PBEsol": 0.091}, "spin_in_its_sphere_in_HSE06": {"s": 0.001, "p": 0.004, "d": 0.003}, "isotropic_a_MHz": {"HSE06": -2.19, "DD-PBE0": -2.09, "r²SCAN": -1.68, "PBEsol": -3.31}, "axial_b_MHz": {"HSE06": -1.06, "DD-PBE0": -1.08, "r²SCAN": -1.07, "PBEsol": -0.98}, "principal_values_in_HSE06_MHz": [-4.32, -1.14, -1.11], "axis_of_b_in_HSE06": "0.00 0.96 -0.28", "quadrupole_coupling_eQVzz/h_MHz": {"HSE06": -12.6, "DD-PBE0": -12.7, "r²SCAN": -12.4, "PBEsol": -11.6}, "η_in_HSE06": 0.45}], "agreement_between_methods": {"about": "Each is against HSE06. The overlap is 1 − Σ|s − s′|/Σ(|s| + |s′|) over all atoms, and is 1 where their spins are the same. The counts and the mean are over the shells above that have a principal value of 5 MHz or more in HSE06, and the mean is of the changes' sizes, in the principal value whose axis lies nearest to that of HSE06's largest.", "DD-PBE0": {"overlap_of_the_atoms'_spins": 0.99, "shells_with_the_same_sign_of_a": "7 of 7", "same_strongest_shell": true, "mean_change_in_the_largest_principal_value_percent": 1}, "r²SCAN": {"overlap_of_the_atoms'_spins": 0.98, "shells_with_the_same_sign_of_a": "7 of 7", "same_strongest_shell": true, "mean_change_in_the_largest_principal_value_percent": 7}, "PBEsol": {"overlap_of_the_atoms'_spins": 0.97, "shells_with_the_same_sign_of_a": "7 of 7", "same_strongest_shell": true, "mean_change_in_the_largest_principal_value_percent": 3}}, "host_crystal": {"space_group": "Fm-3m", "primitive_cell_Å": ["2.1019 -2.1019 0.0000", "-2.1019 0.0000 -2.1019", "2.1019 2.1019 0.0000"], "supercell_matrix": [[1, 4, 5], [-1, -2, 3], [3, -2, -1]], "nearest_image_Å": 12.6}, "run_times": ["a rough start in PBEsol or PBEsol+U, an HSE06 relaxation, and the couplings in HSE06 and then in the three other methods, in VASP (159 atoms): 2,977 s on 16 vCPUs (AMD EPYC)."]}